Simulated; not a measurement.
{"formula": "Ga2AsP", "space_group": "I-42d", "property": "point defect", "of": {"defect": "Mg on Ga's site"}, "method": {"name": "DD-RSH-CAM supercell at one k-point, with the atoms held where r²SCAN left them after a search in PBEsol, and corrected for its size", "program": "VASP 6.6.1, with our DFT code for the band gap and the permittivities, and pydefect 0.10.1 for the correction", "known_error": "Four deep acceptors' levels were 0.4 to 1.2 eV deeper than measured."}, "notes": ["Charges from +1 to −1 were calculated, in a supercell of 48 atoms whose images lie 10.4 Å apart. There, at one mean-value k-point, away from Γ, VASP relaxed eight defect structures with PBEsol, and then, with r²SCAN, the best at each charge that the defect held. A relaxation stops, often at its first step in the second functional, once it is predicted to gain under 4 meV more in the first or 8 meV in the second, and that gain is counted. One that runs out of steps may have up to 50 meV left. The size correction (after Kumagai and Oba) uses a static permittivity of 12.3 to 12.4 by axis.", "Only the nearest neighbours are listed, so longer bonds may be left out.", "A shallow level's depth isn't the hybrid's own, since the model takes its mass and permittivity from the study in r²SCAN.", "The remaining notes are on the crystal's structure and ground state.", "The gap in r²SCAN is typically 20 to 30% too narrow, by our tests."], "caution": "Some of these results are doubtful; see the notes after them.", "structure": {"cell": {"a": 5.558, "c": 11.104}, "sites": [["Ga", "8d", 0.2621, 0.25, 0.125], ["As", "4a", 0, 0, 0], ["P", "4b", 0, 0, 0.5]], "relaxed_in": "r²SCAN", "starting_structure": "a calculated one from the Alexandria database"}, "values": {"host_band_gap_eV": 2.13, "stable_charges": [0, -1], "transition_levels": [{"charges": "0/-1", "above_valence_band_eV": 0.04, "below_conduction_band_eV": 2.09, "kind": "shallow acceptor"}]}, "ground_state": {"method": "r²SCAN", "program": "our DFT code", "energy_above_hull_meV_per_atom": 3, "magnetic_order": "none"}, "notes_on_the_results": {"notes": ["VASP then ran DD-RSH-CAM on two of the defect's structures and on the perfect cell, with the atoms held. Those are the states that were stable in r²SCAN or might become so, and the hybrid hasn't tested any other charge. The valence-band top is the perfect cell's highest level, moved by r²SCAN's step from its k-point to the true top, and the gap of 2.1 eV is DD-RSH-CAM's by our DFT code. DD-RSH-CAM's share of exact exchange falls from 100% at short range to 10% at long range, which is the inverse of the crystal's electronic permittivity, and is half way between at 0.4 Å.", "As the Fermi level rises through the gap, the defect's charge goes from 0 to −1. (0/−1) is shallow: no deeper state of its hole was found, and a hydrogen-like model with a calculated band mass of 0.4 free-electron masses binds it by roughly 0.036 eV. No positive state was found to be stable in the gap.", "Counting from the valence-band top, the study from r²SCAN's energies, in HSE06's gap of 2.1 eV, has (0/−1) shallow, about 0.036 eV from the valence-band top by a hydrogen-like model.", "At a charge of −1, it has 2 P at 2.45 Å and 2 As at 2.53 Å, where Ga had 2 P at 2.37 Å and 2 As at 2.45 Å.", "In DD-RSH-CAM some of the charge is in a band at a charge of 0, so that state is left out.", "These further numbers aren't settled. A state at a charge of 0 isn't counted, since some of the charge is in a band. If it is counted, then by DD-RSH-CAM's own states, at 0 and −1, (0/−1) lies 0.23 eV above the valence-band top. The energy of so spread a hole depends on the cell. At its one k-point, the perfect crystal's highest filled level lies 0.19 eV below the valence-band top, and the hole gains up to 0.18 eV by exchange with itself.", "The remaining notes are on the crystal's structure and ground state.", "An estimate puts this formula's other structure higher. It rests on a stored DFT result in our DFT code's r²SCAN+rVV10, shifted by a fit to the scale of our DFT code's r²SCAN. Only the shift depends on a structure that a learned potential relaxed."]}, "run_times": {"this_property": ["Our DFT code, r²SCAN DFPT permittivity and Born charges with their ground state (8 atoms, 5×5×5 k-mesh, 8×8×8 k-mesh for the density and further k-points of its own for the field's response): 27 s on 16 vCPUs (AMD EPYC).", "Our DFT code, RPA@r²SCAN dielectric matrix at one q-point with its ground state (8 atoms, 4 k-points, 715 empty bands, 150 eV screening cutoff): 23 s on 16 vCPUs (Intel Xeon).", "Our DFT code, DD-RSH-CAM single point (8 atoms, 75 k-points): 38 s on 16 vCPUs (Intel Xeon).", "Our DFT code, DD-RSH-CAM's screened stand-in single point with band energies (8 atoms, 75 k-points, bands at 3 k-points): 60 s on 16 vCPUs (Intel Xeon).", "Our DFT code, r²SCAN single point (8 atoms, 75 k-points): 8 s on 4 vCPUs (Intel Xeon).", "Our DFT code, HSE06 single point with band energies (8 atoms, 75 k-points, bands at 3 k-points): 26 s on 16 vCPUs (AMD EPYC).", "Our DFT code, r²SCAN single point with band energies (8 atoms, 147 k-points, bands at 4 k-points): 10 s on 4 vCPUs (Intel Xeon).", "Our DFT code, r²SCAN DFPT Γ-point phonons, permittivity and Born charges with their ground state (8 atoms, 5×5×5 k-mesh, 8×8×8 k-mesh for the density and further k-points of its own for the field's response): 42 s on 16 vCPUs (AMD EPYC).", "pydefect, finite-size charge corrections, 8 runs: 2 to 5 s each on 4 vCPUs (Intel Xeon), summing to 24 s.", "Its runs, timed or not, include those on the perfect crystal, and the semilocal search for the defect's structures."]}}